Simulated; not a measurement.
{"material": "amorphous SiO₂/largely crystalline HfO₂ with an oxide layer of Be, at 3.6×10¹⁴ cations/cm²", "family": "thinner and thicker dipole layers between amorphous silica and largely crystalline hafnia", "design": {"dopant": "Be", "codopant": null, "share": 50, "cations": 4}, "added_cations_1e14_per_cm2": {"Be": 3.63}, "method": "Learned potentials made this structure. NEP89 quenched the two films, and PET-MAD relaxed them, and then, with every mass set to 25 u, melted the middle of the stack at 5000 K, held it at 3200 K for 4.5 ps, cooled it to 1400 K in 9 ps and then to 100 K, and relaxed it. r²SCAN at 500 eV (PAW, Γ point, dipole correction) then relaxed it for up to 12 steps, towards 0.12 eV/Å. Atoms tagged 0 stayed where the potentials put them, and those tagged 2 moved as one body. The undoped stacks' and crystalline oxides' values were calculated beforehand in the DFT code, with the same PAW files. A threshold shift is the vacuum step of a blank, which is the same stack with a layer of HfO₂, less this stack's. The blank's layer has as many cations as this one. What HSE06 adds to the blank is taken from a blank with eight. No cell was tested for whether bonds still join the silica to the hafnia.", "check_against_measurements": "At this dose the method failed its check. With La, Al and Y, mean shifts from the blank were 0.165 V off, where predicting no shift gives 0.166, though the three came out in the measured order. From the stack with no layer, which wasn't the check's zero, they were 0.05 V off. The measured values were interpolated or scaled from other doses, and the other elements and quantities are unchecked at this one. No measured shift was compared for Be.", "limits": "There is no silicon channel, gate metal or fixed charge, and the layer was put at the interface by hand. The potentials have no explicit long-range electrostatics. PET-MAD's energies favour large dipoles more than r²SCAN's do, so it probably exaggerates differences between layers. The slab's free faces can set its gap. The melt's height is fixed by an assumed volume for each oxide, which the added thickness mostly repeats.", "note": "This is one small glass. Its step scatters from glass to glass by 0.6 to 1.2 V, depending on the layer, so only the mean of many is a prediction. A state's shares are as the DFT code divides it among the atoms, and another division would give other shares.", "zero_of_the_shifts": "The blank only adds HfO₂ to HfO₂, which should shift nothing, yet its vacuum step lies 0.21 ± 0.05 V from that of the stack with no layer, for an unknown cause. So the zero of these shifts is unsure by about that much, and those from the blank were mostly more negative than the measured ones.", "threshold_shift_of_all_cells_V": {"mean": 0.007, "standard_error": 0.064, "cells": 128, "mean_from_the_stack_with_no_layer": 0.22}, "r2SCAN": {"vacuum_step_hafnia_less_silica_eV": -1.485, "slab_gap_eV": 4.229, "highest_filled_state_shares": {"O": 0.95, "Si": 0.0, "Hf": 0.04, "Be": 0.0}, "lowest_empty_state_shares": {"O": 0.41, "Si": 0.0, "Hf": 0.59, "Be": 0.0}, "threshold_shift_V": 0.072, "largest_force_left_eV_per_angstrom": 0.114, "dopants": {"Be": {"effective_coordination_number": 3.08, "oxygen_bond_angstrom": 1.565, "share_of_its_oxygens_on_Si": 0.46, "share_of_its_oxygens_on_Hf": 0.77}}, "Si_O_Si_bridges": 41, "oxygens_on_one_Si": 14, "O_O_bonds": 0}, "structure_from_the_learned_potentials": {"cell_angstrom": [10.5, 10.5, 27.0], "elements": "O O O O O Si Si Si Si O Si Si O O O O O O O O Si Si O O Si Si O O O O Si O O Si Si O O Si O O Si Si Si Si O Si O O O O O O Si Si O O O Si O O O O O Si O O O O O Si O O Hf O Hf Hf Hf Hf O O O O O O O O O O O Hf O O O O O O O O O O O O O O Hf Hf Hf O O O O O Hf Hf Hf O O O O O Hf Hf Hf Hf Hf Hf O Hf O Hf Hf O O O O O Hf Hf O O Hf O O O Be O Be Be O O O Be", "tags": "01101001111001001110010101100011110000111111101110000111000000000011100122111121112121122122212112121221121221212121121212212222112211112122211211111111", "positions_angstrom": [[1.5, 6.109, 8.624], [8.555, 4.164, 10.486], [2.948, 8.839, 16.15], [9.453, 1.032, 5.297], [7.922, 8.098, 15.374], [4.208, 8.184, 6.302], [9.647, 2.476, 6.092], [7.778, 6.532, 14.753], [2.83, 8.671, 14.541], [4.277, 9.98, 11.102], [7.223, 4.413, 9.598], [3.072, 6.487, 8.491], [7.533, 4.379, 7.994], [0.183, 7.466, 12.473], [8.498, 3.562, 5.679], [2.8, 2.696, 7.616], [2.115, 1.503, 9.864], [0.691, 3.728, 10.168], [4.697, 5.012, 12.037], [9.347, 2.106, 7.655], [7.524, 4.675, 6.407], [10.04, 4.724, 10.779], [7.769, 8.031, 7.736], [0.671, 2.094, 12.188], [6.704, 9.218, 7.766], [0.239, 7.042, 8.985], [0.607, 8.336, 9.893], [3.265, 4.152, 5.532], [8.193, 6.123, 6.023], [9.105, 8.671, 5.496], [1.616, 2.62, 10.926], [3.853, 1.225, 15.73], [9.126, 0.446, 9.794], [6.582, 2.135, 11.354], [9.963, 10.041, 5.809], [0.976, 9.902, 5.289], [5.645, 8.907, 6.581], [2.952, 1.328, 8.481], [6.43, 0.692, 10.606], [3.778, 3.518, 14.136], [5.006, 6.097, 10.902], [4.018, 8.708, 12.044], [0.88, 8.56, 11.508], [4.188, 3.561, 12.603], [0.244, 10.01, 11.904], [2.338, 2.895, 6.06], [7.977, 1.854, 12.12], [3.735, 6.465, 9.974], [6.35, 5.74, 10.048], [3.351, 7.867, 7.655], [0.69, 3.065, 5.928], [9.98, 10.101, 7.431], [4.397, 5.188, 6.17], [5.236, 10.402, 9.885], [5.863, 9.113, 9.153], [5.219, 7.569, 11.694], [5.934, 4.643, 5.967], [2.359, 10.478, 5.904], [3.961, 5.355, 7.739], [3.424, 9.337, 5.482], [2.252, 0.192, 7.536], [2.692, 1.472, 5.31], [4.458, 0.77, 8.745], [8.807, 7.499, 6.629], [10.143, 7.243, 7.492], [4.354, 6.725, 5.555], [2.49, 8.342, 11.709], [9.892, 6.126, 9.999], [6.36, 3.144, 10.088], [9.003, 0.622, 8.212], [7.481, 0.161, 7.783], [4.213, 8.945, 13.648], [3.927, 5.032, 21.282], [5.077, 3.281, 21.707], [3.791, 8.265, 17.814], [0.533, 0.762, 13.928], [0.267, 8.42, 17.343], [8.72, 0.006, 11.691], [10.327, 3.291, 21.711], [1.322, 10.161, 18.05], [5.377, 2.467, 12.371], [1.343, 3.208, 18.02], [2.635, 3.289, 21.658], [7.028, 5.598, 15.858], [5.397, 5.033, 19.893], [10.197, 2.769, 14.323], [1.901, 9.904, 14.072], [5.396, 8.534, 19.89], [10.323, 10.29, 21.706], [5.349, 0.122, 16.454], [7.881, 10.288, 21.656], [7.923, 8.538, 19.699], [5.398, 1.536, 19.888], [7.598, 8.994, 11.954], [2.632, 10.286, 21.653], [9.253, 5.835, 14.77], [7.099, 6.663, 13.325], [2.676, 1.541, 19.698], [4.076, 10.496, 17.988], [2.674, 8.54, 19.694], [9.111, 3.406, 17.105], [5.074, 10.285, 21.703], [5.072, 6.783, 21.705], [10.374, 4.726, 12.386], [0.513, 6.505, 14.147], [1.262, 10.291, 20.18], [2.563, 1.337, 17.448], [7.925, 5.037, 19.701], [10.323, 6.787, 21.707], [3.536, 3.342, 16.866], [7.88, 6.791, 21.656], [9.184, 6.992, 17.627], [6.516, 3.285, 20.181], [7.82, 1.816, 17.554], [1.265, 3.291, 20.182], [6.839, 10.413, 18.061], [6.696, 6.729, 18.179], [7.927, 1.54, 19.7], [9.173, 9.66, 16.918], [7.884, 3.288, 21.658], [2.64, 5.042, 17.494], [3.925, 8.534, 21.279], [9.175, 8.538, 21.284], [7.951, 5.25, 17.553], [6.511, 6.784, 20.182], [9.178, 5.037, 21.285], [2.631, 6.79, 21.649], [3.93, 1.534, 21.282], [1.3, 5.041, 15.86], [0.325, 3.326, 16.129], [6.513, 10.286, 20.181], [0.146, 8.54, 19.894], [1.528, 6.943, 18.048], [6.773, 3.377, 18.076], [2.4, 7.153, 14.264], [2.927, 3.227, 11.624], [9.179, 1.54, 21.285], [7.551, 8.443, 17.447], [0.148, 1.543, 19.894], [2.676, 5.035, 19.696], [1.26, 6.789, 20.178], [9.364, 10.321, 14.143], [1.154, 1.473, 15.912], [0.146, 5.039, 19.892], [10.4, 3.294, 12.936], [4.058, 6.363, 17.512], [9.201, 9.132, 15.227], [6.825, 7.792, 12.396], [6.79, 1.398, 15.981], [0.11, 8.135, 15.38], [5.567, 8.643, 16.731], [3.904, 2.792, 15.45]]}, "structure_after_r2SCAN": {"cell_angstrom": [10.5, 10.5, 27.0], "elements": "O O O O O Si Si Si Si O Si Si O O O O O O O O Si Si O O Si Si O O O O Si O O Si Si O O Si O O Si Si Si Si O Si O O O O O O Si Si O O O Si O O O O O Si O O O O O Si O O Hf O Hf Hf Hf Hf O O O O O O O O O O O Hf O O O O O O O O O O O O O O Hf Hf Hf O O O O O Hf Hf Hf O O O O O Hf Hf Hf Hf Hf Hf O Hf O Hf Hf O O O O O Hf Hf O O Hf O O O Be O Be Be O O O Be", "tags": "01101001111001001110010101100011110000111111101110000111000000000011100122111121112121122122212112121221121221212121121212212222112211112122211211111111", "positions_angstrom": [[1.5, 6.109, 8.624], [8.495, 4.239, 10.47], [2.475, 8.698, 16.012], [9.453, 1.032, 5.297], [7.7, 8.049, 14.96], [4.208, 8.184, 6.302], [9.647, 2.476, 6.092], [7.649, 6.448, 14.411], [2.559, 8.622, 14.384], [4.337, 10.06, 11.147], [7.172, 4.482, 9.575], [3.072, 6.487, 8.491], [7.533, 4.379, 7.994], [0.095, 7.526, 12.234], [8.498, 3.562, 5.679], [2.8, 2.696, 7.616], [2.089, 1.504, 9.839], [0.602, 3.756, 10.048], [4.744, 5.052, 11.996], [9.347, 2.106, 7.655], [7.524, 4.675, 6.407], [9.992, 4.78, 10.676], [7.769, 8.031, 7.736], [0.714, 2.192, 12.098], [6.704, 9.218, 7.766], [0.256, 7.076, 8.952], [0.625, 8.42, 9.756], [3.265, 4.152, 5.532], [8.193, 6.123, 6.023], [9.105, 8.671, 5.496], [1.594, 2.704, 10.802], [3.566, 1.271, 15.368], [9.12, 0.502, 9.785], [6.51, 2.21, 11.311], [9.963, 10.041, 5.809], [0.976, 9.902, 5.289], [5.645, 8.907, 6.581], [2.952, 1.328, 8.481], [6.457, 0.762, 10.539], [3.578, 3.611, 13.946], [4.989, 6.152, 10.873], [3.956, 8.779, 12.024], [0.826, 8.67, 11.368], [4.109, 3.626, 12.457], [0.154, 10.101, 11.754], [2.338, 2.895, 6.06], [7.901, 1.955, 12.078], [3.697, 6.49, 9.979], [6.318, 5.836, 9.979], [3.351, 7.867, 7.655], [0.69, 3.065, 5.928], [9.98, 10.101, 7.431], [4.397, 5.188, 6.17], [5.256, 10.423, 9.88], [5.861, 9.12, 9.157], [5.141, 7.621, 11.687], [5.934, 4.643, 5.967], [2.359, 10.478, 5.904], [3.961, 5.355, 7.739], [3.424, 9.337, 5.482], [2.252, 0.192, 7.536], [2.692, 1.472, 5.31], [4.458, 0.77, 8.745], [8.807, 7.499, 6.629], [10.143, 7.243, 7.492], [4.354, 6.725, 5.555], [2.442, 8.475, 11.594], [9.86, 6.194, 9.945], [6.278, 3.238, 10.068], [9.003, 0.622, 8.212], [7.481, 0.161, 7.783], [4.033, 8.985, 13.653], [3.602, 5.049, 20.886], [4.752, 3.298, 21.311], [3.678, 8.304, 17.519], [0.364, 0.777, 13.701], [0.078, 8.429, 16.965], [8.556, 0.056, 11.641], [10.002, 3.308, 21.315], [1.004, 10.239, 17.688], [5.242, 2.461, 12.277], [1.032, 3.261, 17.648], [2.31, 3.306, 21.261], [6.743, 5.594, 15.453], [5.073, 5.05, 19.497], [9.85, 2.726, 14.054], [1.689, 9.888, 13.92], [5.072, 8.551, 19.494], [9.999, 10.307, 21.31], [5.086, 0.154, 15.987], [7.557, 10.305, 21.26], [7.599, 8.555, 19.303], [5.073, 1.553, 19.492], [7.478, 9.013, 11.792], [2.308, 10.303, 21.257], [9.107, 5.724, 14.652], [7.22, 6.518, 12.88], [2.352, 1.558, 19.302], [3.83, 10.512, 17.568], [2.35, 8.557, 19.298], [8.801, 3.434, 16.801], [4.75, 10.302, 21.307], [4.747, 6.8, 21.309], [10.364, 4.783, 12.287], [0.336, 6.436, 13.851], [0.938, 10.308, 19.784], [2.303, 1.374, 17.114], [7.601, 5.054, 19.305], [9.998, 6.804, 21.311], [3.315, 3.334, 16.652], [7.556, 6.808, 21.26], [8.88, 7.019, 17.257], [6.191, 3.302, 19.785], [7.498, 1.865, 17.172], [0.941, 3.308, 19.786], [6.551, 10.433, 17.639], [6.382, 6.768, 17.772], [7.602, 1.557, 19.304], [8.94, 9.624, 16.519], [7.56, 3.305, 21.262], [2.364, 5.071, 17.143], [3.6, 8.551, 20.883], [8.85, 8.555, 20.888], [7.668, 5.287, 17.164], [6.187, 6.802, 19.786], [8.854, 5.054, 20.889], [2.306, 6.807, 21.253], [3.606, 1.551, 20.886], [1.113, 4.998, 15.45], [0.004, 3.384, 15.801], [6.189, 10.303, 19.785], [-0.178, 8.557, 19.498], [1.106, 6.814, 17.692], [6.431, 3.396, 17.684], [2.218, 7.107, 13.998], [2.91, 3.424, 11.369], [8.854, 1.557, 20.889], [7.306, 8.456, 17.034], [-0.176, 1.56, 19.498], [2.351, 5.052, 19.3], [0.936, 6.806, 19.782], [9.151, 10.337, 13.837], [0.901, 1.552, 15.602], [-0.178, 5.056, 19.496], [10.287, 3.308, 12.762], [3.766, 6.395, 17.228], [8.992, 9.088, 14.878], [6.792, 7.761, 12.164], [6.51, 1.444, 15.565], [-0.135, 8.102, 15.017], [5.292, 8.668, 16.294], [3.669, 2.84, 15.222]]}, "run_times": ["melt and quench of 2 cells with the learned potential PET-MAD, 64 runs (152 atoms): 2,042 to 4,110 s each on 4 vCPUs (AMD EPYC, Intel Xeon).", "r²SCAN relaxation, 128 runs (152 atoms): 95 to 919 s each on 16 vCPUs (AMD EPYC, Intel Xeon).", "HSE06 single point, 4 runs (152 atoms): 384 to 696 s each on 16 vCPUs (AMD EPYC, Intel Xeon)."]}